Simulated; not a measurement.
{"material": "amorphous Ba₀.₈La₀.₂O₁.₁ on GaN", "family": "amorphous insulators on GaN and silicon carbide", "design": {"channel": "GaN", "host": "Ba", "guest": "La", "share": 0.2, "nitrogen": 0}, "what": "one periodic stack of amorphous Ba₀.₈La₀.₂O₁.₁ and GaN(0001), with two interfaces", "formula": "Ba32Ga120La8H18N120O53", "method": "Quenched from the melt with the learned potential PET-MAD, and partly relaxed in r²SCAN with the channel's inner planes held. The barriers use this stack's line-up, HSE06 edges for the channel, and dielectric-dependent PBE0 edges for the vibrating glass. The channel is two mirrored halves, whose backs are capped with hydrogen and face each other across a gap.", "check_against_measurements": {"summary": "Barriers for holes were compared with 18 photoemission values from three groups, mostly of simple oxides on GaN. A change of insulator within one group's values was 0.63 eV off, against 1.03 eV for predicting no change, but among the metal oxides alone it was hardly better than predicting no change. Barriers for electrons failed the same check (1.6 eV off, no better than no change), and oxynitrides, the interface's own dipole and the other properties are unchecked.", "properties": {"barrier for holes": {"bar": "missed, with an error in a change of 0.63 eV, where 0.5 was allowed and predicting no change gives 1.03", "least_change_taken_as_resolved": "0.65 eV"}}, "failed": {"barrier for electrons": "an error in a change of 1.63 eV, against a bar of 0.50 and 1.60 for predicting no change"}}, "known_limit": "Against 12 measured cases on GaN and SiC, ten of this method's conduction edges were within about 0.8 eV, as often high as low. MgO's was about 3 eV too low, and that of an oxide of Al and Ti 1.5 eV too high. So a change in the barrier for electrons between insulators was no better than predicting none.", "caveats": ["By our own rule, a cell is partly crystallised if its cations' strongest Bragg peak is over half a perfect crystal's. Glassy ones have 0.15 to 0.4 of it, and some lie between.", "The hybrid's gaps of these glasses can miss those of real films by about 2 eV either way. Silica's is 9.9 eV against a measured 8.9 (Afanas'ev and Stesmans, 2000), and MgO's barriers on GaN are 2.3 eV for holes and 0.1 for electrons, against a measured 1.2 and 2.8 (Supardan and colleagues, 2019)."], "quench_ps": 13.8, "partly_crystallised": false, "strongest_bragg_peak_of_the_cations": 0.349, "barriers_ev": {"electrons": 0.852, "holes": 0.199}, "r2scan_gap_at_one_k_point_ev": 1.961, "largest_force_left_ev_angstrom": 0.502, "structure_from_learned_potential": {"lattice_angstrom": [[9.567, 5.524, 0.0], [-9.567, 5.524, 0.0], [0.0, 0.0, 50.471]], "sites_fractional": [["Ga", 0.9989, 0.5135, 0.5578], ["Ga", 0.1744, 0.8357, 0.5463], ["Ga", 0.9867, 0.9822, 0.5549], ["Ga", 0.1593, 0.3324, 0.5592], ["Ga", 0.3399, 0.6645, 0.5579], ["Ga", 0.3205, 0.1601, 0.559], ["Ga", 0.505, 0.499, 0.5587], ["Ga", 0.6656, 0.8331, 0.5452], ["Ga", 0.4999, 0.0038, 0.5577], ["Ga", 0.672, 0.3348, 0.5587], ["Ga", 0.8406, 0.6915, 0.554], ["Ga", 0.832, 0.1643, 0.5568], ["N", 0.1737, 0.667, 0.5432], ["N", 0.3377, 0.0059, 0.5426], ["N", 0.1536, 0.1612, 0.545], ["N", 0.3337, 0.4946, 0.545], ["N", 0.4982, 0.8353, 0.5427], ["N", 0.4967, 0.327, 0.546], ["N", 0.6646, 0.6652, 0.5415], ["N", 0.8334, 0.0008, 0.5412], ["N", 0.6672, 0.1668, 0.5438], ["N", 0.8317, 0.513, 0.5445], ["N", 0.0105, 0.8363, 0.5392], ["N", 0.9961, 0.3408, 0.545], ["Ga", 0.167, 0.6632, 0.5037], ["Ga", 0.337, 0.0045, 0.5036], ["Ga", 0.1659, 0.167, 0.5056], ["Ga", 0.3334, 0.4983, 0.5058], ["Ga", 0.4961, 0.8337, 0.5036], ["Ga", 0.4999, 0.3321, 0.5063], ["Ga", 0.6654, 0.6627, 0.5029], ["Ga", 0.8361, 0.0036, 0.5027], ["Ga", 0.6671, 0.1672, 0.5052], ["Ga", 0.8327, 0.5005, 0.5053], ["Ga", 0.9996, 0.8337, 0.5016], ["Ga", 0.0001, 0.3344, 0.5057], ["N", 0.0, 0.5, 0.4918], ["N", 0.1667, 0.8333, 0.4918], ["N", 0.0, 0.0, 0.4918], ["N", 0.1667, 0.3333, 0.4918], ["N", 0.3333, 0.6667, 0.4918], ["N", 0.3333, 0.1667, 0.4918], ["N", 0.5, 0.5, 0.4918], ["N", 0.6667, 0.8333, 0.4918], ["N", 0.5, 0.0, 0.4918], ["N", 0.6667, 0.3333, 0.4918], ["N", 0.8333, 0.6667, 0.4918], ["N", 0.8333, 0.1667, 0.4918], ["Ga", 0.0, 0.5, 0.453], ["Ga", 0.1667, 0.8333, 0.453], ["Ga", 0.0, 0.0, 0.453], ["Ga", 0.1667, 0.3333, 0.453], ["Ga", 0.3333, 0.6667, 0.453], ["Ga", 0.3333, 0.1667, 0.453], ["Ga", 0.5, 0.5, 0.453], ["Ga", 0.6667, 0.8333, 0.453], ["Ga", 0.5, 0.0, 0.453], ["Ga", 0.6667, 0.3333, 0.453], ["Ga", 0.8333, 0.6667, 0.453], ["Ga", 0.8333, 0.1667, 0.453], ["N", 0.1667, 0.6667, 0.4403], ["N", 0.3333, 1.0, 0.4403], ["N", 0.1667, 0.1667, 0.4403], ["N", 0.3333, 0.5, 0.4403], ["N", 0.5, 0.8333, 0.4403], ["N", 0.5, 0.3333, 0.4403], ["N", 0.6667, 0.6667, 0.4403], ["N", 0.8333, 1.0, 0.4403], ["N", 0.6667, 0.1667, 0.4403], ["N", 0.8333, 0.5, 0.4403], ["N", 0.0, 0.8333, 0.4403], ["N", 1.0, 0.3333, 0.4403], ["Ga", 0.1667, 0.6667, 0.4015], ["Ga", 0.3333, 1.0, 0.4015], ["Ga", 0.1667, 0.1667, 0.4015], ["Ga", 0.3333, 0.5, 0.4015], ["Ga", 0.5, 0.8333, 0.4015], ["Ga", 0.5, 0.3333, 0.4015], ["Ga", 0.6667, 0.6667, 0.4015], ["Ga", 0.8333, 1.0, 0.4015], ["Ga", 0.6667, 0.1667, 0.4015], ["Ga", 0.8333, 0.5, 0.4015], ["Ga", 0.0, 0.8333, 0.4015], ["Ga", 1.0, 0.3333, 0.4015], ["N", 0.0, 0.5, 0.3889], ["N", 0.1667, 0.8333, 0.3889], ["N", 0.0, 0.0, 0.3889], ["N", 0.1667, 0.3333, 0.3889], ["N", 0.3333, 0.6667, 0.3889], ["N", 0.3333, 0.1667, 0.3889], ["N", 0.5, 0.5, 0.3889], ["N", 0.6667, 0.8333, 0.3889], ["N", 0.5, 0.0, 0.3889], ["N", 0.6667, 0.3333, 0.3889], ["N", 0.8333, 0.6667, 0.3889], ["N", 0.8333, 0.1667, 0.3889], ["Ga", 0.0, 0.5, 0.3501], ["Ga", 0.1667, 0.8333, 0.3501], ["Ga", 0.0, 0.0, 0.3501], ["Ga", 0.1667, 0.3333, 0.3501], ["Ga", 0.3333, 0.6667, 0.3501], ["Ga", 0.3333, 0.1667, 0.3501], ["Ga", 0.5, 0.5, 0.3501], ["Ga", 0.6667, 0.8333, 0.3501], ["Ga", 0.5, 0.0, 0.3501], ["Ga", 0.6667, 0.3333, 0.3501], ["Ga", 0.8333, 0.6667, 0.3501], ["Ga", 0.8333, 0.1667, 0.3501], ["N", 0.1667, 0.6667, 0.3374], ["N", 0.3333, 1.0, 0.3374], ["N", 0.1667, 0.1667, 0.3374], ["N", 0.3333, 0.5, 0.3374], ["N", 0.5, 0.8333, 0.3374], ["N", 0.5, 0.3333, 0.3374], ["N", 0.6667, 0.6667, 0.3374], ["N", 0.8333, 1.0, 0.3374], ["N", 0.6667, 0.1667, 0.3374], ["N", 0.8333, 0.5, 0.3374], ["N", 0.0, 0.8333, 0.3374], ["N", 1.0, 0.3333, 0.3374], ["H", 0.3333, 1.0, 0.3172], ["H", 0.1667, 0.1667, 0.3172], ["H", 0.3333, 0.5, 0.3172], ["H", 0.5, 0.8333, 0.3172], ["H", 0.6667, 0.6667, 0.3172], ["H", 0.6667, 0.1667, 0.3172], ["H", 0.8333, 0.5, 0.3172], ["H", 0.0, 0.8333, 0.3172], ["H", 1.0, 0.3333, 0.3172], ["Ga", 0.0056, 0.5136, 0.997], ["Ga", 0.1648, 0.8478, 0.0028], ["Ga", 0.0086, 0.9831, 0.0001], ["Ga", 0.172, 0.33, 0.9995], ["Ga", 0.3379, 0.6653, 0.9978], ["Ga", 0.3312, 0.1607, 0.0082], ["Ga", 0.5011, 0.5023, 0.9987], ["Ga", 0.6897, 0.8328, 0.0012], ["Ga", 0.5064, 0.9979, 0.9967], ["Ga", 0.6659, 0.3297, 0.9969], ["Ga", 0.8268, 0.678, 0.0037], ["Ga", 0.8461, 0.1731, 0.9978], ["N", 0.174, 0.6786, 0.0111], ["N", 0.3433, 0.9999, 0.0139], ["N", 0.1637, 0.1606, 0.0139], ["N", 0.3346, 0.4988, 0.0124], ["N", 0.5126, 0.8333, 0.0099], ["N", 0.4998, 0.3316, 0.0117], ["N", 0.657, 0.6589, 0.0159], ["N", 0.8485, 0.0075, 0.012], ["N", 0.6726, 0.1667, 0.0106], ["N", 0.8309, 0.504, 0.01], ["N", 0.996, 0.8243, 0.0171], ["N", 0.0081, 0.3444, 0.011], ["Ga", 0.1676, 0.6671, 0.0505], ["Ga", 0.3354, 0.9981, 0.0527], ["Ga", 0.1641, 0.1663, 0.0526], ["Ga", 0.3339, 0.5003, 0.0509], ["Ga", 0.5015, 0.833, 0.0501], ["Ga", 0.5029, 0.3362, 0.0516], ["Ga", 0.6648, 0.6657, 0.0532], ["Ga", 0.8354, 0.0019, 0.051], ["Ga", 0.6675, 0.1663, 0.05], ["Ga", 0.8336, 0.5001, 0.0504], ["Ga", 0.9995, 0.8328, 0.0541], ["Ga", 0.0009, 0.3351, 0.0503], ["N", 0.0, 0.5, 0.0641], ["N", 0.1667, 0.8333, 0.0641], ["N", 0.0, 0.0, 0.0641], ["N", 0.1667, 0.3333, 0.0641], ["N", 0.3333, 0.6667, 0.0641], ["N", 0.3333, 0.1667, 0.0641], ["N", 0.5, 0.5, 0.0641], ["N", 0.6667, 0.8333, 0.0641], ["N", 0.5, 0.0, 0.0641], ["N", 0.6667, 0.3333, 0.0641], ["N", 0.8333, 0.6667, 0.0641], ["N", 0.8333, 0.1667, 0.0641], ["Ga", 0.0, 0.5, 0.1029], ["Ga", 0.1667, 0.8333, 0.1029], ["Ga", 0.0, 0.0, 0.1029], ["Ga", 0.1667, 0.3333, 0.1029], ["Ga", 0.3333, 0.6667, 0.1029], ["Ga", 0.3333, 0.1667, 0.1029], ["Ga", 0.5, 0.5, 0.1029], ["Ga", 0.6667, 0.8333, 0.1029], ["Ga", 0.5, 0.0, 0.1029], ["Ga", 0.6667, 0.3333, 0.1029], ["Ga", 0.8333, 0.6667, 0.1029], ["Ga", 0.8333, 0.1667, 0.1029], ["N", 0.1667, 0.6667, 0.1156], ["N", 0.3333, 1.0, 0.1156], ["N", 0.1667, 0.1667, 0.1156], ["N", 0.3333, 0.5, 0.1156], ["N", 0.5, 0.8333, 0.1156], ["N", 0.5, 0.3333, 0.1156], ["N", 0.6667, 0.6667, 0.1156], ["N", 0.8333, 1.0, 0.1156], ["N", 0.6667, 0.1667, 0.1156], ["N", 0.8333, 0.5, 0.1156], ["N", 0.0, 0.8333, 0.1156], ["N", 1.0, 0.3333, 0.1156], ["Ga", 0.1667, 0.6667, 0.1544], ["Ga", 0.3333, 1.0, 0.1544], ["Ga", 0.1667, 0.1667, 0.1544], ["Ga", 0.3333, 0.5, 0.1544], ["Ga", 0.5, 0.8333, 0.1544], ["Ga", 0.5, 0.3333, 0.1544], ["Ga", 0.6667, 0.6667, 0.1544], ["Ga", 0.8333, 1.0, 0.1544], ["Ga", 0.6667, 0.1667, 0.1544], ["Ga", 0.8333, 0.5, 0.1544], ["Ga", 0.0, 0.8333, 0.1544], ["Ga", 1.0, 0.3333, 0.1544], ["N", 0.0, 0.5, 0.1671], ["N", 0.1667, 0.8333, 0.1671], ["N", 0.0, 0.0, 0.1671], ["N", 0.1667, 0.3333, 0.1671], ["N", 0.3333, 0.6667, 0.1671], ["N", 0.3333, 0.1667, 0.1671], ["N", 0.5, 0.5, 0.1671], ["N", 0.6667, 0.8333, 0.1671], ["N", 0.5, 0.0, 0.1671], ["N", 0.6667, 0.3333, 0.1671], ["N", 0.8333, 0.6667, 0.1671], ["N", 0.8333, 0.1667, 0.1671], ["Ga", 0.0, 0.5, 0.2058], ["Ga", 0.1667, 0.8333, 0.2058], ["Ga", 0.0, 0.0, 0.2058], ["Ga", 0.1667, 0.3333, 0.2058], ["Ga", 0.3333, 0.6667, 0.2058], ["Ga", 0.3333, 0.1667, 0.2058], ["Ga", 0.5, 0.5, 0.2058], ["Ga", 0.6667, 0.8333, 0.2058], ["Ga", 0.5, 0.0, 0.2058], ["Ga", 0.6667, 0.3333, 0.2058], ["Ga", 0.8333, 0.6667, 0.2058], ["Ga", 0.8333, 0.1667, 0.2058], ["N", 0.1667, 0.6667, 0.2185], ["N", 0.3333, 1.0, 0.2185], ["N", 0.1667, 0.1667, 0.2185], ["N", 0.3333, 0.5, 0.2185], ["N", 0.5, 0.8333, 0.2185], ["N", 0.5, 0.3333, 0.2185], ["N", 0.6667, 0.6667, 0.2185], ["N", 0.8333, 1.0, 0.2185], ["N", 0.6667, 0.1667, 0.2185], ["N", 0.8333, 0.5, 0.2185], ["N", 0.0, 0.8333, 0.2185], ["N", 1.0, 0.3333, 0.2185], ["H", 0.3333, 1.0, 0.2387], ["H", 0.1667, 0.1667, 0.2387], ["H", 0.3333, 0.5, 0.2387], ["H", 0.5, 0.8333, 0.2387], ["H", 0.6667, 0.6667, 0.2387], ["H", 0.6667, 0.1667, 0.2387], ["H", 0.8333, 0.5, 0.2387], ["H", 0.0, 0.8333, 0.2387], ["H", 1.0, 0.3333, 0.2387], ["La", 0.2989, 0.2609, 0.7492], ["Ba", 0.1365, 0.5698, 0.7445], ["O", 0.1241, 0.6101, 0.8213], ["O", 0.7235, 0.4145, 0.655], ["O", 0.48, 0.9856, 0.5933], ["O", 0.1411, 0.2599, 0.7798], ["Ba", 0.1681, 0.3369, 0.6847], ["O", 0.143, 0.982, 0.8359], ["O", 0.3678, 0.7547, 0.7673], ["Ba", 0.5666, 0.8468, 0.8621], ["O", 0.8264, 0.9604, 0.8417], ["O", 0.889, 0.9362, 0.779], ["Ba", 0.3222, 0.4149, 0.8763], ["La", 0.7164, 0.4484, 0.7444], ["O", 0.7633, 0.5973, 0.7102], ["Ba", 0.4099, 0.77, 0.6772], ["O", 0.6836, 0.6099, 0.9029], ["O", 0.191, 0.5993, 0.6514], ["O", 0.5014, 0.2844, 0.722], ["Ba", 0.7068, 0.1295, 0.6777], ["Ba", 0.107, 0.6191, 0.8747], ["Ba", 0.0568, 0.0752, 0.6196], ["O", 0.8125, 0.8036, 0.9748], ["Ba", 0.7733, 0.8217, 0.6817], ["O", 0.1169, 0.8373, 0.8979], ["O", 0.6696, 0.9434, 0.7163], ["Ba", 0.5237, 0.6729, 0.74], ["O", 0.1096, 0.1233, 0.7195], ["Ba", 0.3545, 0.4899, 0.624], ["O", 0.4422, 0.0174, 0.6659], ["Ba", 0.8785, 0.8117, 0.8743], ["O", 0.4773, 0.9847, 0.9608], ["O", 0.2707, 0.1131, 0.5936], ["O", 0.322, 0.6436, 0.9618], ["O", 0.2691, 0.0315, 0.7646], ["La", 0.9079, 0.5102, 0.8096], ["La", 0.5507, 0.4137, 0.6815], ["Ba", 0.5503, 0.7141, 0.9336], ["O", 0.2832, 0.5977, 0.9047], ["O", 0.1265, 0.2996, 0.8416], ["Ba", 0.2819, 0.4998, 0.8067], ["O", 0.138, 0.3288, 0.5955], ["Ba", 0.9733, 0.0441, 0.9385], ["O", 0.8243, 0.6019, 0.8377], ["Ba", 0.917, 0.1962, 0.8741], ["O", 0.871, 0.3991, 0.8912], ["O", 0.0086, 0.8329, 0.6552], ["O", 0.1944, 0.3031, 0.9643], ["O", 0.5662, 0.5103, 0.7696], ["Ba", 0.3994, 0.2774, 0.9437], ["Ba", 0.7993, 0.5721, 0.9435], ["Ba", 0.275, 0.8735, 0.8064], ["O", 0.5252, 0.6013, 0.6726], ["La", 0.9403, 0.3379, 0.615], ["O", 0.6497, 0.3248, 0.9606], ["O", 0.886, 0.8385, 0.5823], ["Ba", 0.2284, 0.0173, 0.6829], ["Ba", 0.8974, 0.1279, 0.746], ["O", 0.196, 0.7798, 0.7133], ["O", 0.7161, 0.3368, 0.5938], ["O", 0.8414, 0.1267, 0.5919], ["O", 0.3252, 0.2665, 0.6588], ["Ba", 0.7861, 0.5788, 0.6149], ["O", 0.1049, 0.2622, 0.9081], ["Ba", 0.6861, 0.1512, 0.9323], ["Ba", 0.4238, 0.9679, 0.7375], ["O", 0.556, 0.5292, 0.5935], ["Ba", 0.2355, 0.8091, 0.9426], ["O", 0.872, 0.1763, 0.9618], ["La", 0.2794, 0.0245, 0.8725], ["O", 0.4845, 0.6215, 0.8385], ["O", 0.5375, 0.5208, 0.9631], ["Ba", 0.9834, 0.6165, 0.6788], ["Ba", 0.6353, 0.8825, 0.6065], ["O", 0.865, 0.3533, 0.7392], ["O", 0.2904, 0.4651, 0.7282], ["Ba", 0.023, 0.8654, 0.7478], ["Ba", 0.4915, 0.1817, 0.6222], ["O", 0.958, 0.2338, 0.6517], ["O", 0.0155, 0.5492, 0.9608], ["La", 0.0336, 0.0863, 0.8141], ["O", 0.0114, 0.5632, 0.5931], ["O", 0.1336, 0.9512, 0.9736], ["O", 0.3642, 0.6796, 0.5933], ["Ba", 0.7076, 0.7087, 0.806], ["Ba", 0.6663, 0.4193, 0.8746], ["O", 0.3989, 0.9361, 0.8527], ["O", 0.7558, 0.9618, 0.907], ["O", 0.6579, 0.9135, 0.6524], ["O", 0.9252, 0.6254, 0.7738], ["La", 0.1318, 0.4372, 0.9386], ["Ba", 0.224, 0.7748, 0.6149], ["O", 0.4185, 0.2414, 0.8932]]}, "structure_after_r2scan": {"lattice_angstrom": [[9.567, 5.524, 0.0], [-9.567, 5.524, 0.0], [0.0, 0.0, 50.471]], "sites_fractional": [["Ga", 0.9979, 0.5129, 0.5579], ["Ga", 0.1736, 0.8359, 0.5472], ["Ga", 0.9868, 0.9824, 0.5554], ["Ga", 0.1592, 0.3323, 0.5595], ["Ga", 0.3387, 0.6639, 0.5579], ["Ga", 0.3183, 0.1576, 0.5588], ["Ga", 0.5039, 0.4984, 0.5588], ["Ga", 0.6665, 0.8333, 0.5459], ["Ga", 0.5003, 0.0037, 0.5575], ["Ga", 0.6717, 0.3342, 0.559], ["Ga", 0.8401, 0.6903, 0.5544], ["Ga", 0.8327, 0.1653, 0.5577], ["N", 0.173, 0.6672, 0.5432], ["N", 0.3374, 0.0049, 0.5423], ["N", 0.1531, 0.1615, 0.5449], ["N", 0.3332, 0.4945, 0.5449], ["N", 0.4984, 0.8344, 0.5426], ["N", 0.4957, 0.3261, 0.546], ["N", 0.6644, 0.6647, 0.5416], ["N", 0.8338, 0.0016, 0.5414], ["N", 0.6684, 0.1672, 0.5438], ["N", 0.8311, 0.5122, 0.5444], ["N", 0.0096, 0.8361, 0.5394], ["N", 0.9965, 0.3408, 0.5451], ["Ga", 0.167, 0.6636, 0.5041], ["Ga", 0.3367, 0.004, 0.5038], ["Ga", 0.1654, 0.1671, 0.5058], ["Ga", 0.3332, 0.4981, 0.506], ["Ga", 0.4964, 0.8336, 0.5039], ["Ga", 0.4997, 0.3319, 0.5065], ["Ga", 0.6654, 0.6629, 0.5032], ["Ga", 0.8361, 0.0037, 0.5031], ["Ga", 0.6675, 0.1674, 0.5055], ["Ga", 0.8325, 0.5006, 0.5055], ["Ga", 0.9997, 0.8337, 0.502], ["Ga", 1.0, 0.3344, 0.506], ["N", 0.0, 0.5, 0.4918], ["N", 0.1667, 0.8333, 0.4918], ["N", 0.0, 0.0, 0.4918], ["N", 0.1667, 0.3333, 0.4918], ["N", 0.3333, 0.6667, 0.4918], ["N", 0.3333, 0.1667, 0.4918], ["N", 0.5, 0.5, 0.4918], ["N", 0.6667, 0.8333, 0.4918], ["N", 0.5, 0.0, 0.4918], ["N", 0.6667, 0.3333, 0.4918], ["N", 0.8333, 0.6667, 0.4918], ["N", 0.8333, 0.1667, 0.4918], ["Ga", 0.0, 0.5, 0.453], ["Ga", 0.1667, 0.8333, 0.453], ["Ga", 0.0, 0.0, 0.453], ["Ga", 0.1667, 0.3333, 0.453], ["Ga", 0.3333, 0.6667, 0.453], ["Ga", 0.3333, 0.1667, 0.453], ["Ga", 0.5, 0.5, 0.453], ["Ga", 0.6667, 0.8333, 0.453], ["Ga", 0.5, 0.0, 0.453], ["Ga", 0.6667, 0.3333, 0.453], ["Ga", 0.8333, 0.6667, 0.453], ["Ga", 0.8333, 0.1667, 0.453], ["N", 0.1667, 0.6667, 0.4403], ["N", 0.3333, 1.0, 0.4403], ["N", 0.1667, 0.1667, 0.4403], ["N", 0.3333, 0.5, 0.4403], ["N", 0.5, 0.8333, 0.4403], ["N", 0.5, 0.3333, 0.4403], ["N", 0.6667, 0.6667, 0.4403], ["N", 0.8333, 1.0, 0.4403], ["N", 0.6667, 0.1667, 0.4403], ["N", 0.8333, 0.5, 0.4403], ["N", 0.0, 0.8333, 0.4403], ["N", 1.0, 0.3333, 0.4403], ["Ga", 0.1667, 0.6667, 0.4015], ["Ga", 0.3333, 1.0, 0.4015], ["Ga", 0.1667, 0.1667, 0.4015], ["Ga", 0.3333, 0.5, 0.4015], ["Ga", 0.5, 0.8333, 0.4015], ["Ga", 0.5, 0.3333, 0.4015], ["Ga", 0.6667, 0.6667, 0.4015], ["Ga", 0.8333, 1.0, 0.4015], ["Ga", 0.6667, 0.1667, 0.4015], ["Ga", 0.8333, 0.5, 0.4015], ["Ga", 0.0, 0.8333, 0.4015], ["Ga", 1.0, 0.3333, 0.4015], ["N", 0.0, 0.5, 0.3889], ["N", 0.1667, 0.8333, 0.3889], ["N", 0.0, 0.0, 0.3889], ["N", 0.1667, 0.3333, 0.3889], ["N", 0.3333, 0.6667, 0.3889], ["N", 0.3333, 0.1667, 0.3889], ["N", 0.5, 0.5, 0.3889], ["N", 0.6667, 0.8333, 0.3889], ["N", 0.5, 0.0, 0.3889], ["N", 0.6667, 0.3333, 0.3889], ["N", 0.8333, 0.6667, 0.3889], ["N", 0.8333, 0.1667, 0.3889], ["Ga", 0.0, 0.5, 0.3501], ["Ga", 0.1667, 0.8333, 0.3501], ["Ga", 0.0, 0.0, 0.3501], ["Ga", 0.1667, 0.3333, 0.3501], ["Ga", 0.3333, 0.6667, 0.3501], ["Ga", 0.3333, 0.1667, 0.3501], ["Ga", 0.5, 0.5, 0.3501], ["Ga", 0.6667, 0.8333, 0.3501], ["Ga", 0.5, 0.0, 0.3501], ["Ga", 0.6667, 0.3333, 0.3501], ["Ga", 0.8333, 0.6667, 0.3501], ["Ga", 0.8333, 0.1667, 0.3501], ["N", 0.1667, 0.6667, 0.3374], ["N", 0.3333, 1.0, 0.3374], ["N", 0.1667, 0.1667, 0.3374], ["N", 0.3333, 0.5, 0.3374], ["N", 0.5, 0.8333, 0.3374], ["N", 0.5, 0.3333, 0.3374], ["N", 0.6667, 0.6667, 0.3374], ["N", 0.8333, 1.0, 0.3374], ["N", 0.6667, 0.1667, 0.3374], ["N", 0.8333, 0.5, 0.3374], ["N", 0.0, 0.8333, 0.3374], ["N", 1.0, 0.3333, 0.3374], ["H", 0.3333, 1.0, 0.3172], ["H", 0.1667, 0.1667, 0.3172], ["H", 0.3333, 0.5, 0.3172], ["H", 0.5, 0.8333, 0.3172], ["H", 0.6667, 0.6667, 0.3172], ["H", 0.6667, 0.1667, 0.3172], ["H", 0.8333, 0.5, 0.3172], ["H", 0.0, 0.8333, 0.3172], ["H", 1.0, 0.3333, 0.3172], ["Ga", 0.0018, 0.5113, 0.9969], ["Ga", 0.1632, 0.8478, 0.002], ["Ga", 0.0144, 0.9896, 0.0006], ["Ga", 0.1698, 0.3294, 0.9994], ["Ga", 0.3341, 0.6621, 0.9973], ["Ga", 0.3308, 0.1603, 0.0086], ["Ga", 0.4981, 0.4982, 0.9984], ["Ga", 0.6859, 0.8283, 0.0003], ["Ga", 0.5005, 0.9953, 0.9966], ["Ga", 0.6634, 0.327, 0.9972], ["Ga", 0.8236, 0.6771, 0.0022], ["Ga", 0.8417, 0.1703, 0.9973], ["N", 0.1712, 0.6776, 0.0108], ["N", 0.3397, 0.998, 0.0144], ["N", 0.1654, 0.1634, 0.0147], ["N", 0.3325, 0.4972, 0.0124], ["N", 0.5098, 0.8311, 0.0096], ["N", 0.4991, 0.3303, 0.0124], ["N", 0.6546, 0.6566, 0.0158], ["N", 0.8468, 0.0039, 0.0112], ["N", 0.6693, 0.1631, 0.0109], ["N", 0.8286, 0.5033, 0.01], ["N", 0.9932, 0.8239, 0.0164], ["N", 0.0048, 0.342, 0.0108], ["Ga", 0.1673, 0.6674, 0.0502], ["Ga", 0.3349, 0.9977, 0.0528], ["Ga", 0.1644, 0.167, 0.0528], ["Ga", 0.3338, 0.5001, 0.0507], ["Ga", 0.5014, 0.8326, 0.0496], ["Ga", 0.5029, 0.3363, 0.0516], ["Ga", 0.6647, 0.6655, 0.0529], ["Ga", 0.8351, 0.0013, 0.0506], ["Ga", 0.6669, 0.1658, 0.0499], ["Ga", 0.833, 0.5005, 0.05], ["Ga", 0.999, 0.8322, 0.0535], ["Ga", 0.0004, 0.3349, 0.05], ["N", 0.0, 0.5, 0.0641], ["N", 0.1667, 0.8333, 0.0641], ["N", 0.0, 0.0, 0.0641], ["N", 0.1667, 0.3333, 0.0641], ["N", 0.3333, 0.6667, 0.0641], ["N", 0.3333, 0.1667, 0.0641], ["N", 0.5, 0.5, 0.0641], ["N", 0.6667, 0.8333, 0.0641], ["N", 0.5, 0.0, 0.0641], ["N", 0.6667, 0.3333, 0.0641], ["N", 0.8333, 0.6667, 0.0641], ["N", 0.8333, 0.1667, 0.0641], ["Ga", 0.0, 0.5, 0.1029], ["Ga", 0.1667, 0.8333, 0.1029], ["Ga", 0.0, 0.0, 0.1029], ["Ga", 0.1667, 0.3333, 0.1029], ["Ga", 0.3333, 0.6667, 0.1029], ["Ga", 0.3333, 0.1667, 0.1029], ["Ga", 0.5, 0.5, 0.1029], ["Ga", 0.6667, 0.8333, 0.1029], ["Ga", 0.5, 0.0, 0.1029], ["Ga", 0.6667, 0.3333, 0.1029], ["Ga", 0.8333, 0.6667, 0.1029], ["Ga", 0.8333, 0.1667, 0.1029], ["N", 0.1667, 0.6667, 0.1156], ["N", 0.3333, 1.0, 0.1156], ["N", 0.1667, 0.1667, 0.1156], ["N", 0.3333, 0.5, 0.1156], ["N", 0.5, 0.8333, 0.1156], ["N", 0.5, 0.3333, 0.1156], ["N", 0.6667, 0.6667, 0.1156], ["N", 0.8333, 1.0, 0.1156], ["N", 0.6667, 0.1667, 0.1156], ["N", 0.8333, 0.5, 0.1156], ["N", 0.0, 0.8333, 0.1156], ["N", 1.0, 0.3333, 0.1156], ["Ga", 0.1667, 0.6667, 0.1544], ["Ga", 0.3333, 1.0, 0.1544], ["Ga", 0.1667, 0.1667, 0.1544], ["Ga", 0.3333, 0.5, 0.1544], ["Ga", 0.5, 0.8333, 0.1544], ["Ga", 0.5, 0.3333, 0.1544], ["Ga", 0.6667, 0.6667, 0.1544], ["Ga", 0.8333, 1.0, 0.1544], ["Ga", 0.6667, 0.1667, 0.1544], ["Ga", 0.8333, 0.5, 0.1544], ["Ga", 0.0, 0.8333, 0.1544], ["Ga", 1.0, 0.3333, 0.1544], ["N", 0.0, 0.5, 0.1671], ["N", 0.1667, 0.8333, 0.1671], ["N", 0.0, 0.0, 0.1671], ["N", 0.1667, 0.3333, 0.1671], ["N", 0.3333, 0.6667, 0.1671], ["N", 0.3333, 0.1667, 0.1671], ["N", 0.5, 0.5, 0.1671], ["N", 0.6667, 0.8333, 0.1671], ["N", 0.5, 0.0, 0.1671], ["N", 0.6667, 0.3333, 0.1671], ["N", 0.8333, 0.6667, 0.1671], ["N", 0.8333, 0.1667, 0.1671], ["Ga", 0.0, 0.5, 0.2058], ["Ga", 0.1667, 0.8333, 0.2058], ["Ga", 0.0, 0.0, 0.2058], ["Ga", 0.1667, 0.3333, 0.2058], ["Ga", 0.3333, 0.6667, 0.2058], ["Ga", 0.3333, 0.1667, 0.2058], ["Ga", 0.5, 0.5, 0.2058], ["Ga", 0.6667, 0.8333, 0.2058], ["Ga", 0.5, 0.0, 0.2058], ["Ga", 0.6667, 0.3333, 0.2058], ["Ga", 0.8333, 0.6667, 0.2058], ["Ga", 0.8333, 0.1667, 0.2058], ["N", 0.1667, 0.6667, 0.2185], ["N", 0.3333, 1.0, 0.2185], ["N", 0.1667, 0.1667, 0.2185], ["N", 0.3333, 0.5, 0.2185], ["N", 0.5, 0.8333, 0.2185], ["N", 0.5, 0.3333, 0.2185], ["N", 0.6667, 0.6667, 0.2185], ["N", 0.8333, 1.0, 0.2185], ["N", 0.6667, 0.1667, 0.2185], ["N", 0.8333, 0.5, 0.2185], ["N", 0.0, 0.8333, 0.2185], ["N", 1.0, 0.3333, 0.2185], ["H", 0.3333, 1.0, 0.2387], ["H", 0.1667, 0.1667, 0.2387], ["H", 0.3333, 0.5, 0.2387], ["H", 0.5, 0.8333, 0.2387], ["H", 0.6667, 0.6667, 0.2387], ["H", 0.6667, 0.1667, 0.2387], ["H", 0.8333, 0.5, 0.2387], ["H", 0.0, 0.8333, 0.2387], ["H", 1.0, 0.3333, 0.2387], ["La", 0.2761, 0.2407, 0.7502], ["Ba", 0.1205, 0.5678, 0.7467], ["O", 0.1027, 0.5863, 0.8139], ["O", 0.7032, 0.4058, 0.6548], ["O", 0.48, 0.9842, 0.5928], ["O", 0.1142, 0.2293, 0.7806], ["Ba", 0.1523, 0.3239, 0.6851], ["O", 0.1239, 0.955, 0.838], ["O", 0.3531, 0.749, 0.7657], ["Ba", 0.5457, 0.8082, 0.8623], ["O", 0.8061, 0.9264, 0.8423], ["O", 0.8621, 0.9218, 0.7791], ["Ba", 0.2873, 0.3761, 0.8767], ["La", 0.6812, 0.4305, 0.7462], ["O", 0.7365, 0.5712, 0.7101], ["Ba", 0.3744, 0.7441, 0.6777], ["O", 0.6684, 0.5903, 0.9011], ["O", 0.1521, 0.5607, 0.6487], ["O", 0.4773, 0.2552, 0.7213], ["Ba", 0.6741, 0.0917, 0.6736], ["Ba", 0.0722, 0.575, 0.872], ["Ba", 0.0506, 0.0753, 0.6204], ["O", 0.7961, 0.7864, 0.973], ["Ba", 0.7405, 0.7938, 0.6831], ["O", 0.0985, 0.7978, 0.8963], ["O", 0.6253, 0.924, 0.7128], ["Ba", 0.49, 0.6509, 0.7391], ["O", 0.0874, 0.1071, 0.7199], ["Ba", 0.3535, 0.4893, 0.625], ["O", 0.4042, 0.9835, 0.6608], ["Ba", 0.8696, 0.7756, 0.8711], ["O", 0.4572, 0.9794, 0.9614], ["O", 0.2603, 0.0995, 0.5926], ["O", 0.3119, 0.632, 0.9617], ["O", 0.2451, 0.0135, 0.7651], ["La", 0.8828, 0.4768, 0.8033], ["La", 0.5261, 0.3906, 0.6819], ["Ba", 0.5314, 0.6861, 0.9318], ["O", 0.252, 0.5644, 0.904], ["O", 0.092, 0.2708, 0.8419], ["Ba", 0.2579, 0.4688, 0.8063], ["O", 0.1415, 0.3299, 0.5958], ["Ba", 0.9428, 0.0184, 0.9383], ["O", 0.7998, 0.5572, 0.8365], ["Ba", 0.8793, 0.1619, 0.874], ["O", 0.8407, 0.3716, 0.8931], ["O", 0.9734, 0.8094, 0.6562], ["O", 0.1811, 0.2908, 0.9644], ["O", 0.5122, 0.4696, 0.7682], ["Ba", 0.3809, 0.2445, 0.9456], ["Ba", 0.7837, 0.5513, 0.9415], ["Ba", 0.2626, 0.8546, 0.8057], ["O", 0.4822, 0.5704, 0.6785], ["La", 0.9501, 0.3468, 0.6171], ["O", 0.64, 0.3118, 0.9614], ["O", 0.882, 0.8368, 0.5823], ["Ba", 0.2014, 0.9959, 0.6823], ["Ba", 0.8858, 0.1237, 0.7493], ["O", 0.1742, 0.7661, 0.7118], ["O", 0.7116, 0.3364, 0.594], ["O", 0.8446, 0.1296, 0.5926], ["O", 0.3018, 0.2464, 0.6571], ["Ba", 0.7831, 0.5775, 0.6153], ["O", 0.0672, 0.233, 0.9079], ["Ba", 0.6677, 0.1368, 0.9314], ["Ba", 0.41, 0.9627, 0.7365], ["O", 0.552, 0.5292, 0.5936], ["Ba", 0.2226, 0.7859, 0.9413], ["O", 0.8604, 0.1707, 0.9613], ["La", 0.2665, 0.9912, 0.873], ["O", 0.4555, 0.5793, 0.8394], ["O", 0.5244, 0.5015, 0.9628], ["Ba", 0.9553, 0.5986, 0.6791], ["Ba", 0.6328, 0.8748, 0.6052], ["O", 0.8443, 0.3509, 0.7561], ["O", 0.2488, 0.4484, 0.7301], ["Ba", 0.9994, 0.8531, 0.7479], ["Ba", 0.4808, 0.1776, 0.6215], ["O", 0.9392, 0.2127, 0.6519], ["O", 0.006, 0.542, 0.9608], ["La", 0.0118, 0.0586, 0.8151], ["O", 0.0088, 0.566, 0.5928], ["O", 0.1347, 0.9584, 0.9738], ["O", 0.361, 0.6771, 0.5934], ["Ba", 0.6883, 0.6781, 0.8048], ["Ba", 0.6378, 0.3907, 0.8735], ["O", 0.3919, 0.9144, 0.8516], ["O", 0.7209, 0.9425, 0.9086], ["O", 0.6198, 0.8669, 0.651], ["O", 0.8602, 0.6172, 0.7753], ["La", 0.1057, 0.4116, 0.9383], ["Ba", 0.2259, 0.7765, 0.6153], ["O", 0.3929, 0.2073, 0.8956]]}, "definitions": "The barrier for holes is the channel's valence edge less the insulator's, and that for electrons is the insulator's conduction edge less the channel's. By our own rule, the glass's valence edge passes over one filled level for every 20 anions, which in oxides usually puts it 0.2 to 0.7 eV under the highest, and with nitrogen can put it further. Its conduction edge passes over up to as many empty levels that are spread over fewer than ten atoms.", "run_times": ["r²SCAN and HSE06 on the channel's crystal (4 atoms): 11 s on 16 vCPUs (Intel Xeon).", "melt, quench and vibrations of the glass with PET-MAD, 6 runs (84 atoms): 1,101 to 1,841 s each on 4 vCPUs (AMD EPYC).", "r²SCAN relaxation of the glass in the DFT code, 6 runs (84 atoms): 346 to 811 s each on 16 vCPUs (AMD EPYC, Intel Xeon).", "levels of the glass in the DFT code, once with HSE06 and twice with dielectric-dependent PBE0, 6 runs (84 atoms): 245 to 793 s each on 16 vCPUs (AMD EPYC, Intel Xeon).", "melt and quench of the insulator on the channel with PET-MAD, 10 runs (261 atoms): 665 to 2,372 s each on 16 vCPUs (AMD EPYC, Intel Xeon).", "r²SCAN relaxation of the stack in the DFT code, 10 runs (351 atoms): 612 to 1,919 s each on 16 vCPUs (Intel Xeon)."]}